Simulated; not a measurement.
{"formula": "LaPS", "space_group": "Pnma", "property": "dielectric response", "method": {"name": "r²SCAN perturbation theory, at 0 K", "program": "dft", "known_error": "In our tests against measurements, in r²SCAN, electronic permittivities of main-group and closed-shell compounds were typically 4% too high (65 crystals), and static ones under 20 were 4% off (85, mostly measured at room temperature)."}, "notes": ["In our tests on crystals that have gaps under 1.5 eV and no Pb or Bi, the electronic permittivity was up to 40% off.", "The indices and the reflectance, at normal incidence, hold well below the gap and above the vibrations, and the polarisability is by Clausius and Mossotti's relation. A single permittivity is a mean over directions, and the single index and the reflectance follow from the mean electronic permittivity. The principal indices are listed lowest first, and the birefringence is their spread.", "Tensors have x along a and y in the plane of a and b, and a Born tensor is that of the atom at its site's listed position, with a row for each direction of the field. An element's sites are numbered in the structure's order.", "The listed frequencies are harmonic, at Γ and transverse, with each degenerate set given once. Stability away from Γ wasn't calculated."], "caution": "Some of these results are doubtful; see the notes after them.", "values": {"static_permittivity": 16.8, "electronic_permittivity": 9.21, "ionic_permittivity": 7.58, "refractive_index": 3.03, "principal_refractive_indices": [2.935, 3.01, 3.156], "birefringence": 0.221, "reflectance_below_the_gap": 0.254, "electronic_polarisability_Å3_per_formula_unit": 12.3, "static_permittivity_tensor": [[17.0, 0, 0], [0, 17.2, 0], [0, 0, 16.2]], "electronic_permittivity_tensor": [[8.61, 0, 0], [0, 9.96, 0], [0, 0, 9.06]], "born_charges_e": [{"site": "La1", "mean": 3.95, "tensor": [[4.37, 0, 0.19], [0, 3.88, 0], [0.17, 0, 3.61]]}, {"site": "La2", "mean": 3.88, "tensor": [[3.31, 0, 0.25], [0, 3.96, 0], [0.27, 0, 4.37]]}, {"site": "P", "mean": -1.14, "tensor": [[-1.02, -0.06, 0.17], [-0.05, -0.9, 0.01], [0.19, -0.12, -1.5]]}, {"site": "S1", "mean": -2.73, "tensor": [[-2.68, 0, 0.03], [0, -3.03, 0], [0.01, 0, -2.49]]}, {"site": "S2", "mean": -2.82, "tensor": [[-2.96, 0, 0.04], [0, -3.0, 0], [0.06, 0, -2.49]]}], "infrared_active_frequencies_cm-1": [53, 87, 91, 94, 112, 115, 117, 122, 122, 127, 169, 174, 197, 212, 213, 216, 219, 223, 227, 228, 237, 242, 249, 264, 384, 385], "permittivity_that_each_adds": [0.0, 0.05, 0.04, 0.0, 0.61, 0.31, 0.14, 0.28, 0.02, 0.01, 0.0, 1.36, 1.95, 0.09, 0.01, 0.14, 0.02, 1.63, 0.02, 0.61, 0.06, 0.14, 0.0, 0.07, 0.0, 0.0], "other_optical_frequencies_cm-1": [44, 45, 56, 72, 75, 82, 88, 103, 111, 114, 115, 118, 122, 127, 141, 169, 174, 208, 213, 214, 219, 221, 222, 223, 225, 225, 228, 230, 235, 244, 246, 246, 251, 251, 251, 263, 266, 358, 358, 418, 418, 443, 443], "highest_polar_longitudinal_frequency_cm-1": 385}, "structure": {"cell": {"a": 5.737, "b": 5.636, "c": 17.342}, "sites": [["La", "4c", 0.0163, 0.25, 0.1374], ["La", "4c", 0.483, 0.25, 0.8504], ["P", "8d", 0.1879, 0.0497, 0.503], ["S", "4c", 0.0144, 0.25, 0.311], ["S", "4c", 0.4876, 0.25, 0.6801]], "relaxed_in": "r²SCAN", "starting_structure": "a calculated one from the Materials Project"}, "ground_state": {"method": "r²SCAN", "program": "dft", "energy_above_hull_meV_per_atom": 0, "magnetic_order": "none"}, "notes_on_the_results": {"notes": ["The k-mesh may be coarse for the vibrations. It wasn't refined further, since a small error in their forces would change the static permittivity by under 4%.", "The least direct gap is only 0.84 eV in r²SCAN, whose gaps are usually too narrow, so the electronic permittivity and the figures that grow with it may be too large. In our tests r²SCAN's ε∞ was 7% above measurement in GaAs, but 29% in Cu₂O, whose band edge has d states.", "Of the 7.58 that the ions add to the mean permittivity, 1.95 comes from the vibration at 197 cm⁻¹ (kinetic energy 40% S, 31% P and 29% La), 1.63 from that at 223 cm⁻¹ (77% S and 17% La) and 1.36 from that at 174 cm⁻¹ (83% S and 16% La). The lowest vibration that adds 0.1 or more is at 112 cm⁻¹ (83% P and 15% La), and adds 0.61. The polar vibrations' mean frequency, weighted by what each adds and taken over inverse squares, is 172 cm⁻¹.", "The lowest optical vibration's kinetic energy is 81% La and 19% S, and the highest one's 100% P.", "The structure's symmetry forbids piezoelectricity.", "The remaining notes are on the crystal's structure and ground state.", "Learned potentials relaxed some other structures of this formula and put them higher, and DFT didn't calculate them, so one may still be lower.", "In r²SCAN, a gap as narrow as this crystal's is often half the real one, or less."]}, "run_times": {"this_property": ["r²SCAN DFPT Γ-point phonons, permittivity and Born charges with their ground state (24 atoms, 50 k-points, further k-points of its own for the field's response): 3.5 min on 16 vCPUs (AMD EPYC)."]}}